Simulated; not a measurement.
{"formula": "MgSnN", "space_group": "C2/m", "property": "orbital make-up of the electronic states", "method": {"name": "r²SCAN+rVV10, with Löwdin's projections of the states", "program": "our DFT code", "known_error": "In our tests on 61 crystals, our DFT code and VASP agreed within 0.05 eV on a centre and 1 point on a share nine times in ten, but another choice of orbitals often changes a share by 10 to 60% of itself, and typically moves a centre by 0.1 eV, or by 0.3 for an early metal's d and 0.7 for a metal's p."}, "notes": ["Our DFT code projects the states on free atoms' orbitals, made orthogonal by Löwdin's method, and our own script averages over energy, so counts and shares are approximate.", "A shell's centre is the mean energy of the middle 80% of its filled states, over all its element's atoms, and its marks are the means around their 10% and 90% points. Its count includes its share of the bonds, so a formally empty shell has one too.", "What a shell has below the lowest energy that is counted, as in the 2s bands of N, O and F, is left out, so its count can be short.", "Energies are from the Fermi level, and states are counted down to −12 eV, or −17 for Sn 5s. A shell may have gaps between its marks, so its centre is a mean and needn't be a level. Weight in a distant band can pull a mark far out, and the centre too.", "Densities of states are of both spins, and are converged to about 5%, except beside narrow peaks and in dips. Those at the Fermi level are averaged over about 0.1 eV, so beside a steep edge they take in its tail.", "The rest of the states lies in shells that aren't named, such as most elements' outer s, or in no orbital, as between the atoms. Most metals' empty p shells aren't projected on, so their neighbours' counts and shares take in part of that weight.", "These states are calculated without spin–orbit coupling, which would split Sn 5p."], "values": {"filled_shells": {"Sn 5s": {"electrons_per_atom": 1.6, "centre_eV": -6.19, "lower_mark_eV": -10.4, "upper_mark_eV": -1.7}, "Sn 5p": {"electrons_per_atom": 2.0, "centre_eV": -2.81, "lower_mark_eV": -6.6, "upper_mark_eV": -0.6}, "N 2p": {"electrons_per_atom": 4.8, "centre_eV": -2.79, "lower_mark_eV": -5.4, "upper_mark_eV": -1.5}}, "states_at_the_fermi_level_per_eV_per_atom": 0.17, "mean_states_per_eV_per_atom_in_ranges_from_the_fermi_level": {"−1.5 to 0 eV": 0.23, "−0.3 to 0 eV": 0.17, "0 to 0.3 eV": 0.18, "0 to 1.5 eV": 0.18}, "shares_at_the_fermi_level_percent": {"Sn 5p": 61, "N 2p": 20, "Sn 5s": 14, "the rest": 5}, "states_at_the_fermi_level_per_eV_per_atom_of_its_element": {"Sn 5s": 0.073, "Sn 5p": 0.31, "N 2p": 0.1}}, "structure": {"cell": {"a": 6.075, "b": 3.513, "c": 10.312, "beta": 101.87}, "sites": [["Mg", "4i", 0.1343, 0, 0.4069], ["Sn", "4i", 0.2829, 0, 0.8326], ["N", "4i", 0.2105, 0, 0.6252]], "relaxed_in": "r²SCAN+rVV10", "starting_structure": "a calculated one from the Alexandria database"}, "ground_state": {"method": "r²SCAN+rVV10", "program": "our DFT code", "energy_above_hull_meV_per_atom": 129, "magnetic_order": "none"}, "notes_on_the_results": {"notes": ["Within 1.5 eV of the Fermi level the density of states, per eV and atom and averaged over about 0.1 eV, is highest (0.40) at the lower end of that range. Within 1.5 eV of the Fermi level it is lowest (0.16) at −1.35 eV.", "The remaining notes are on the crystal's structure and ground state.", "The crystal's structure is within 0.1 Å of space group R-3m."]}, "run_times": {"this_property": ["Our DFT code, r²SCAN+rVV10 single point with density of states (6 atoms, 12×12×12 k-mesh, 22×22×22 k-mesh for the density of states): 40 s on 16 vCPUs (AMD EPYC)."]}}